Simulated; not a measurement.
{"material": "amorphous SiO₂/largely crystalline HfO₂ with an oxide layer of 75% Tl and 25% Ti", "family": "dipole layers between amorphous silica and largely crystalline hafnia", "design": {"dopant": "Tl", "codopant": "Ti", "share": 25}, "added_cations_1e14_per_cm2": {"Ti": 1.81, "Tl": 5.44}, "method": "Learned potentials made this structure. NEP89 quenched the two films, and PET-MAD relaxed them, and then, with every mass set to 25 u, melted the middle of the stack at 5000 K, held it at 3200 K for 4.5 ps, cooled it to 1400 K in 9 ps and then to 100 K, and relaxed it. r²SCAN at 500 eV (PAW, Γ point, dipole correction) then relaxed it for up to 12 steps, towards 0.12 eV/Å. Atoms tagged 0 stayed where the potentials put them, and those tagged 2 moved as one body. The undoped stacks' and crystalline oxides' values were calculated beforehand in the DFT code, with the same PAW files. A threshold shift is the vacuum step of a blank, which is the same stack with a layer of HfO₂, less this stack's.", "check_against_measurements": "This method missed its check: for six elements, differences between mean shifts were 0.32 V off, where 0.25 was allowed and predicting no change gives 0.44. That supports a large change's direction, and not its size. The other quantities are unchecked. Measured with Ti alone, in other stacks: about +0.25 V for 1 nm of its oxide (Maeng et al., Applied Physics Letters 96, 082905, 2010). No measured shift was compared for Tl.", "limits": "There is no silicon channel, gate metal or fixed charge, and the layer was put at the interface by hand. The potentials have no explicit long-range electrostatics. PET-MAD's energies favour large dipoles more than r²SCAN's do, so it probably exaggerates differences between layers. The slab's free faces can set its gap. The melt's height is fixed by an assumed volume for each oxide, which the added thickness mostly repeats.", "note": "This is one small glass. Its step scatters from glass to glass by 0.6 to 1.2 V, depending on the layer, so only the mean of many is a prediction. A state's shares are as the DFT code divides it among the atoms, and another division would give other shares.", "zero_of_the_shifts": "The blank only adds HfO₂ to HfO₂, which should shift nothing, yet its vacuum step lies 0.26 ± 0.05 V from that of the stack with no layer, for an unknown cause. So the zero of these shifts is unsure by about that much, and those from the blank were mostly more negative than the measured ones.", "threshold_shift_of_all_cells_V": {"mean": -0.962, "standard_error": 0.072, "cells": 125, "mean_from_the_stack_with_no_layer": -0.69}, "r2SCAN": {"vacuum_step_hafnia_less_silica_eV": -1.457, "slab_gap_eV": 3.667, "highest_filled_state_shares": {"O": 0.64, "Si": 0.01, "Hf": 0.04, "Ti": 0.01, "Tl": 0.31}, "lowest_empty_state_shares": {"O": 0.25, "Si": 0.01, "Hf": 0.05, "Ti": 0.29, "Tl": 0.4}, "threshold_shift_V": -0.063, "largest_force_left_eV_per_angstrom": 0.11, "dopants": {"Ti": {"effective_coordination_number": 4.59, "oxygen_bond_angstrom": 1.888, "share_of_its_oxygens_on_Si": 0.67, "share_of_its_oxygens_on_Hf": 0.22}, "Tl": {"effective_coordination_number": 3.93, "oxygen_bond_angstrom": 2.649, "share_of_its_oxygens_on_Si": 0.24, "share_of_its_oxygens_on_Hf": 0.76}}, "Si_O_Si_bridges": 44, "oxygens_on_one_Si": 8, "O_O_bonds": 0}, "structure_from_the_learned_potentials": {"cell_angstrom": [10.5, 10.5, 29.0], "elements": "O Si O Si O O O Si O O Si Si O O Si Si O Si O Si O O O O O O Si O O Si Si O Si O O O O O O O O O Si O Si Si Si Si O O O O O O O O Si Si O O O O Si Si O O Si O O O O Si O O Hf O Hf O O O O O O O Hf Hf O Hf O O O O O O O O O O O Hf O Hf O O O Hf Hf O Hf O Hf O O O O Hf O O O O O Hf Hf Hf O Hf O Hf O O O O O Hf Hf O Hf Hf Hf O Hf O Hf O O Ti O Tl O O O Tl Ti Tl Tl O O Tl Tl", "tags": "100110101110011100010110001110011100100000011001011110001000101100111110121121111111111222122111222222212111222122212121222111112221211222211122111111111111111", "positions_angstrom": [[0.304, 0.2, 12.881], [8.084, 5.656, 6.536], [2.458, 1.23, 7.732], [0.788, 1.382, 11.895], [4.028, 6.245, 9.94], [4.621, 7.228, 5.441], [2.568, 2.879, 9.742], [8.967, 0.831, 7.12], [3.855, 8.434, 11.441], [6.126, 7.87, 10.228], [2.726, 3.226, 11.279], [7.81, 8.662, 6.737], [7.625, 8.585, 8.37], [8.247, 6.588, 10.592], [3.203, 6.969, 11.204], [6.648, 9.215, 9.511], [8.011, 5.58, 8.164], [2.859, 3.557, 5.703], [8.404, 7.239, 6.209], [6.67, 6.488, 10.995], [5.014, 1.647, 7.178], [1.009, 8.246, 12.954], [10.005, 5.072, 12.976], [6.356, 9.006, 6.105], [0.539, 3.223, 7.9], [4.599, 8.04, 7.904], [5.802, 3.32, 10.811], [9.665, 4.506, 10.304], [6.11, 6.872, 12.466], [5.016, 5.669, 5.855], [3.93, 6.607, 8.33], [5.368, 10.414, 12.409], [1.221, 7.389, 9.126], [1.612, 4.372, 11.556], [9.648, 1.973, 6.171], [4.716, 5.544, 7.432], [0.926, 0.81, 10.385], [10.43, 6.488, 8.888], [6.643, 5.344, 5.771], [5.637, 10.237, 8.694], [2.336, 6.854, 8.088], [2.965, 3.714, 7.314], [6.07, 1.26, 8.325], [6.378, 4.849, 10.724], [7.976, 9.568, 14.067], [10.417, 3.417, 6.381], [4.815, 8.59, 6.375], [10.317, 9.19, 12.415], [9.85, 0.458, 8.414], [9.899, 9.334, 10.844], [7.253, 10.305, 10.625], [2.276, 1.977, 12.24], [1.697, 7.111, 10.632], [3.967, 4.629, 5.108], [7.546, 1.38, 7.678], [0.984, 8.976, 8.98], [6.735, 0.644, 11.961], [3.644, 0.997, 6.59], [3.87, 9.921, 6.16], [9.304, 4.615, 6.151], [4.303, 3.514, 11.48], [1.226, 3.705, 5.399], [9.075, 5.777, 9.447], [10.461, 4.216, 11.702], [8.76, 9.914, 6.332], [3.258, 1.998, 5.343], [0.108, 10.155, 9.603], [7.767, 0.475, 13.229], [5.848, 2.455, 9.435], [6.602, 2.277, 11.812], [10.241, 2.61, 11.984], [2.073, 2.758, 8.266], [3.792, 5.139, 16.804], [3.213, 9.056, 22.07], [0.807, 3.715, 18.572], [8.594, 7.708, 20.191], [1.461, 7.942, 22.356], [1.521, 7.804, 20.226], [2.956, 0.015, 18.141], [1.905, 5.491, 18.995], [10.24, 9.857, 17.98], [1.698, 5.835, 14.811], [1.863, 8.067, 15.824], [0.729, 4.636, 16.75], [2.938, 1.304, 19.689], [3.445, 6.664, 19.787], [10.222, 2.092, 18.156], [10.212, 0.029, 23.459], [8.46, 4.126, 23.885], [4.959, 4.126, 23.892], [8.989, 8.681, 13.163], [8.463, 1.32, 23.834], [1.464, 9.38, 23.883], [5.099, 7.858, 20.21], [3.095, 7.692, 18.096], [4.632, 5.114, 19.579], [10.211, 9.056, 22.07], [8.46, 9.378, 23.885], [4.961, 6.569, 23.835], [3.213, 5.276, 23.461], [10.208, 1.279, 21.874], [3.213, 0.025, 23.462], [1.458, 6.57, 23.828], [8.432, 2.418, 20.252], [1.457, 1.322, 23.831], [9.924, 0.91, 19.703], [10.314, 6.65, 19.76], [9.852, 4.831, 19.364], [6.712, 0.027, 23.461], [3.214, 3.806, 22.07], [8.46, 2.69, 22.359], [2.816, 2.764, 18.21], [6.707, 3.807, 22.071], [3.213, 1.279, 21.879], [4.962, 9.377, 23.888], [10.115, 5.158, 14.992], [6.706, 6.53, 21.879], [8.129, 10.459, 19.678], [6.709, 9.058, 22.069], [1.385, 2.565, 20.257], [10.211, 6.528, 21.875], [8.46, 7.942, 22.359], [6.71, 5.275, 23.463], [1.573, 9.147, 18.508], [0.251, 7.364, 17.888], [2.06, 6.258, 16.882], [3.917, 8.416, 14.158], [6.843, 8.849, 19.533], [1.464, 4.128, 23.885], [3.212, 6.529, 21.877], [4.965, 1.32, 23.837], [4.784, 2.357, 20.168], [8.463, 6.567, 23.829], [4.485, 3.811, 18.158], [9.181, 8.439, 16.861], [10.212, 3.804, 22.07], [4.961, 7.939, 22.36], [1.463, 2.69, 22.357], [10.212, 5.276, 23.458], [6.199, 2.762, 17.987], [6.644, 1.582, 19.618], [9.18, 6.803, 15.638], [4.96, 2.689, 22.362], [6.71, 1.281, 21.877], [6.584, 8.789, 14.234], [2.233, 7.54, 14.076], [1.289, 10.49, 20.018], [4.704, 9.608, 16.529], [7.437, 8.254, 17.738], [8.701, 9.85, 15.493], [9.052, 3.594, 15.316], [6.646, 6.373, 14.908], [5.081, 8.614, 12.806], [0.059, 1.511, 15.699], [6.978, 2.602, 15.235], [3.157, 6.317, 12.683], [5.664, 10.404, 19.146], [3.673, 4.333, 14.206], [7.238, 5.177, 19.668]]}, "structure_after_r2SCAN": {"cell_angstrom": [10.5, 10.5, 29.0], "elements": "O Si O Si O O O Si O O Si Si O O Si Si O Si O Si O O O O O O Si O O Si Si O Si O O O O O O O O O Si O Si Si Si Si O O O O O O O O Si Si O O O O Si Si O O Si O O O O Si O O Hf O Hf O O O O O O O Hf Hf O Hf O O O O O O O O O O O Hf O Hf O O O Hf Hf O Hf O Hf O O O O Hf O O O O O Hf Hf Hf O Hf O Hf O O O O O Hf Hf O Hf Hf Hf O Hf O Hf O O Ti O Tl O O O Tl Ti Tl Tl O O Tl Tl", "tags": "100110101110011100010110001110011100100000011001011110001000101100111110121121111111111222122111222222212111222122212121222111112221211222211122111111111111111", "positions_angstrom": [[0.307, 0.216, 12.871], [8.084, 5.656, 6.536], [2.458, 1.23, 7.732], [0.793, 1.389, 11.879], [4.036, 6.234, 9.934], [4.621, 7.228, 5.441], [2.589, 2.873, 9.732], [8.967, 0.831, 7.12], [3.867, 8.407, 11.441], [6.131, 7.863, 10.222], [2.734, 3.226, 11.266], [7.81, 8.662, 6.737], [7.625, 8.585, 8.37], [8.257, 6.589, 10.591], [3.207, 6.949, 11.198], [6.647, 9.214, 9.512], [8.011, 5.58, 8.164], [2.859, 3.557, 5.703], [8.404, 7.239, 6.209], [6.68, 6.484, 10.993], [5.014, 1.647, 7.178], [1.036, 8.271, 12.912], [9.997, 5.076, 12.944], [6.356, 9.006, 6.105], [0.539, 3.223, 7.9], [4.599, 8.04, 7.904], [5.809, 3.317, 10.808], [9.661, 4.494, 10.282], [6.128, 6.867, 12.466], [5.016, 5.669, 5.855], [3.93, 6.607, 8.33], [5.363, 10.394, 12.401], [1.223, 7.388, 9.127], [1.608, 4.364, 11.53], [9.648, 1.973, 6.171], [4.716, 5.544, 7.432], [0.93, 0.82, 10.37], [10.43, 6.488, 8.888], [6.643, 5.344, 5.771], [5.637, 10.237, 8.694], [2.336, 6.854, 8.088], [2.965, 3.714, 7.314], [6.07, 1.26, 8.325], [6.394, 4.842, 10.726], [7.982, 9.572, 14.04], [10.417, 3.417, 6.381], [4.815, 8.59, 6.375], [10.328, 9.208, 12.401], [9.85, 0.458, 8.414], [9.896, 9.35, 10.836], [7.253, 10.304, 10.624], [2.283, 1.976, 12.225], [1.704, 7.097, 10.626], [3.967, 4.629, 5.108], [7.546, 1.38, 7.678], [0.984, 8.976, 8.98], [6.722, 0.636, 11.957], [3.644, 0.997, 6.59], [3.87, 9.921, 6.16], [9.304, 4.615, 6.151], [4.309, 3.52, 11.464], [1.226, 3.705, 5.399], [9.076, 5.778, 9.443], [10.46, 4.213, 11.678], [8.76, 9.914, 6.332], [3.258, 1.998, 5.343], [0.112, 10.161, 9.595], [7.772, 0.479, 13.21], [5.856, 2.455, 9.433], [6.587, 2.268, 11.816], [10.242, 2.61, 11.975], [2.073, 2.758, 8.266], [3.708, 5.13, 16.766], [3.123, 9.035, 22.015], [0.717, 3.718, 18.516], [8.515, 7.689, 20.127], [1.37, 7.921, 22.3], [1.44, 7.805, 20.178], [2.868, 0.027, 18.092], [1.81, 5.484, 18.967], [10.17, 9.862, 17.929], [1.644, 5.85, 14.779], [1.838, 8.085, 15.782], [0.646, 4.641, 16.697], [2.844, 1.313, 19.63], [3.369, 6.663, 19.739], [10.15, 2.086, 18.09], [10.121, 0.008, 23.403], [8.37, 4.106, 23.829], [4.869, 4.105, 23.836], [9.008, 8.692, 13.153], [8.372, 1.3, 23.778], [1.373, 9.36, 23.827], [5.004, 7.864, 20.158], [3.011, 7.691, 18.053], [4.552, 5.117, 19.512], [10.12, 9.036, 22.014], [8.37, 9.358, 23.829], [4.87, 6.548, 23.779], [3.122, 5.255, 23.405], [10.118, 1.258, 21.818], [3.123, 0.005, 23.406], [1.368, 6.549, 23.772], [8.345, 2.408, 20.184], [1.367, 1.301, 23.775], [9.846, 0.912, 19.646], [10.24, 6.642, 19.714], [9.761, 4.835, 19.3], [6.621, 0.006, 23.405], [3.123, 3.786, 22.014], [8.369, 2.67, 22.303], [2.724, 2.77, 18.168], [6.617, 3.786, 22.016], [3.122, 1.259, 21.823], [4.871, 9.356, 23.832], [10.046, 5.182, 14.956], [6.615, 6.509, 21.823], [8.053, 10.44, 19.65], [6.618, 9.037, 22.013], [1.271, 2.555, 20.201], [10.12, 6.508, 21.819], [8.369, 7.921, 22.303], [6.619, 5.254, 23.407], [1.494, 9.152, 18.462], [0.169, 7.367, 17.836], [1.988, 6.261, 16.843], [3.95, 8.344, 14.171], [6.762, 8.833, 19.484], [1.374, 4.107, 23.829], [3.122, 6.509, 21.821], [4.874, 1.299, 23.781], [4.694, 2.347, 20.109], [8.372, 6.547, 23.773], [4.404, 3.8, 18.112], [9.101, 8.442, 16.834], [10.122, 3.784, 22.014], [4.871, 7.918, 22.304], [1.372, 2.67, 22.302], [10.122, 5.255, 23.402], [6.117, 2.75, 17.938], [6.557, 1.556, 19.567], [9.087, 6.81, 15.608], [4.87, 2.668, 22.306], [6.619, 1.26, 21.821], [6.596, 8.789, 14.209], [2.239, 7.538, 14.047], [1.213, 10.488, 19.974], [4.63, 9.67, 16.48], [7.344, 8.255, 17.679], [8.691, 9.868, 15.47], [8.978, 3.622, 15.252], [6.554, 6.414, 14.984], [5.098, 8.586, 12.799], [0.046, 1.546, 15.651], [6.947, 2.573, 15.164], [3.161, 6.288, 12.674], [5.592, 10.386, 19.067], [3.556, 4.269, 14.185], [7.175, 5.156, 19.549]]}, "run_times": ["melt and quench of 2 cells with the learned potential PET-MAD, 64 runs (159 atoms): 1,997 to 5,311 s each on 4 vCPUs (AMD EPYC, Intel Xeon).", "r²SCAN relaxation, 125 runs (159 atoms): 112 to 1,273 s each on 16 vCPUs (AMD EPYC, Intel Xeon).", "HSE06 single point, 4 runs (159 atoms): 459 to 720 s each on 16 vCPUs (AMD EPYC)."]}